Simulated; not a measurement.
{"formula": "ZnSc2VO6", "space_group": "P1", "property": "refractive index and optical absorption", "method": {"name": "r²SCAN+U by independent particles, moved to HSE06's gap, without excitons, local fields, phonons or spin–orbit coupling", "program": "dft", "known_error": "We have no test on magnets, and in our tests on 54 other crystals with direct gaps over 1.2 eV, it missed the refractive index measured below the gap by 3% on average."}, "notes": ["The onsets share the error of HSE06's gap. In our tests on seven magnetic oxides of Ti or V, HSE06's gap was 0.9 to 2.2 eV wider than the measured one.", "Coordinates of k are in the reciprocal axes of the conventional cell.", "The remaining notes are on the crystal's structure and ground state.", "r²SCAN+U can choose the wrong magnetic order, or give one to a crystal that really has none.", "A U can give moments to a compound with one d electron that really has none, as it does the metal SrVO₃, and VO₂, whose ions really pair."], "caution": "Some of these results are doubtful; see the notes after them.", "structure": {"cell": {"a": 5.155, "b": 5.199, "c": 5.548, "alpha": 91.34, "beta": 117.37, "gamma": 119.05}, "sites": [["Zn", "1a", 0, 0, 0], ["Sc", "1a", 0.4538, 0.2141, 0.6668], ["Sc", "1a", 0.467, 0.7329, 0.1753], ["V", "1a", 0.0479, 0.5213, 0.5556], ["O", "1a", 0.2429, 0.7928, 0.3738], ["O", "1a", 0.2501, 0.9145, 0.8585], ["O", "1a", 0.5307, 0.6151, 0.8437], ["O", "1a", 0.6171, 0.4392, 0.3787], ["O", "1a", 0.9596, 0.3259, 0.8484], ["O", "1a", 0.9642, 0.1485, 0.358]], "relaxed_in": "r²SCAN+U (U = 1 eV on V)", "starting_structure": "a calculated one from the Alexandria database"}, "values": {"refractive_index_at_long_wavelengths": 2.11, "electronic_permittivity": 4.45, "refractive_index_at_589_nm": 2.17, "refractive_index_at_589_nm_by_polarisation": {"at 21° from c": 2.12, "at 20° from b": 2.15, "at 16° from a": 2.25}, "birefringence_at_long_wavelengths": 0.121, "birefringence_at_589_nm": 0.135, "abbe_number": 21, "onset_of_direct_absorption_at_1_per_μm_eV": 3.02, "onset_above_band_gap_eV": 0.17, "onset_of_direct_absorption_at_10_per_μm_eV": 3.18, "direct_absorption_at_589_nm_per_μm": 0, "efficiency_of_an_ideal_solar_cell_0.5_μm_thick_by_direct_absorption_percent": 3.0}, "ground_state": {"method": "r²SCAN+U", "program": "dft", "energy_above_hull_meV_per_atom": 45, "magnetic_order": "ferromagnetic"}, "notes_on_the_results": {"notes": ["Every transition is moved up by 1.62 eV, which makes the least direct gap 2.97 eV, as in HSE06. The band gap in HSE06 is 2.85 eV, and without phonons nothing is absorbed between the two.", "The transition across r²SCAN+U's least direct gap, at the zone-boundary point k = (0.5, 0, 0), is weak: its Kane energy 2|p|²/m is 0.01 eV, as a mean over polarisations. No transition at that point up to 3.0 eV higher has a mean Kane energy of 1 eV.", "The polarisations' onsets lie close together: their spread, from where one reaches 1 per μm to where all do, is 0.07 eV.", "Up to 10 eV, the mean ε₂, smoothed, has peaks of 0.95 at 3.2 eV and 7.1 at 8.1 eV.", "Sunlight (AM1.5G) offers 2.7 mA/cm² above the band gap of 2.85 eV, of which a film 500 nm thick on a mirror, with no reflection at its front, absorbs 1.3 by direct transitions. With only the radiative loss of a perfect absorber with that gap, a film's efficiency would be 3.0%. That is as uncertain as the absorption near the edge.", "The shift exceeds the gap that it corrects, so the strength of the absorption near the edge is uncertain. Where that absorption is strong, the index is uncertain too, even at long wavelengths. In a magnet one shift for all transitions is crude, and those within an ion's own shell, which colour many such crystals, are missing."]}, "run_times": {"this_property": ["HSE06 single point with band energies (10 atoms, 4×4×4 k-mesh, bands at 1 k-point, spin-polarised): 46 s on 16 vCPUs (AMD EPYC).", "r²SCAN+U single point with independent-particle optics, 2 runs (10 atoms, 384 k-points, spin-polarised): 61 s (1 k-point for the optics, 28 empty bands) and 7.3 min (42 empty bands) on 16 vCPUs (AMD EPYC).", "Together these used 2.4 vCPU-hours."]}}